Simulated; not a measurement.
{"formula": "Mg3Sn2O7", "space_group": "Cmc2_1", "property": "large polarons", "method": {"name": "r²SCAN, by Fröhlich's model and Feynman's solution of it, from the band masses, the Born charges and the vibrations at Γ", "program": "dft", "known_error": "In our tests on six simple semiconductors and halides, the electrons' coupling lay within 20% of the value that follows from measurements in five (listed by Devreese, arXiv:cond-mat/0004497) and was half of it in CuCl (whose measured phonon we took from memory), and holes, edges of d or f bands and compounds of Pb, Bi or Po weren't tested."}, "notes": ["The values leave out spin–orbit coupling.", "The remaining notes are on the crystal's structure and ground state.", "The gap in r²SCAN is typically 20 to 30% too narrow, by our tests."], "caution": "Some of these results are doubtful; see the notes after them.", "structure": {"cell": {"a": 18.393, "b": 5.312, "c": 5.421}, "sites": [["Mg", "4a", 0, 0.2394, 0], ["Mg", "8b", 0.2002, 0.2651, 0.0958], ["Sn", "8b", 0.1054, 0.2523, 0.5374], ["O", "4a", 0, 0.1225, 0.625], ["O", "8b", 0.077, 0.411, 0.2026], ["O", "8b", 0.1371, 0.0691, 0.8491], ["O", "8b", 0.2075, 0.3806, 0.4626]], "relaxed_in": "r²SCAN", "starting_structure": "a calculated one from the Alexandria database"}, "values": {"electron_frohlich_coupling": null, "electron_polaron_binding_meV": null, "electron_polaron_mass_m_e": null, "hole_frohlich_coupling": null, "hole_polaron_binding_meV": null, "hole_polaron_mass_m_e": null, "mean_longitudinal_polar_phonon_meV": null}, "ground_state": {"method": "r²SCAN", "program": "dft", "energy_above_hull_meV_per_atom": 70, "magnetic_order": "none"}, "notes_on_the_results": {"notes": ["A vibration at Γ is imaginary, at 88i cm⁻¹, so the crystal would distort. That vibration's kinetic energy is 67% O, 19% Mg and 14% Sn. The model can't be solved with that vibration. ε∞, which doesn't depend on the vibrations, is 3.60."]}, "run_times": {"this_property": ["r²SCAN DFPT Γ-point phonons, permittivity and Born charges with their ground state (24 atoms, 36 k-points, further k-points of its own for the field's response): 57 s on 16 vCPUs (AMD EPYC).", "r²SCAN single point with band energies, 2 runs (24 atoms, 36 k-points): 14 s (bands at 56 k-points) and 28 s (bands at 197 k-points) on 16 vCPUs (AMD EPYC).", "r²SCAN single point with band energies (24 atoms, 36 k-points, bands at 1 k-point): 17 s on 4 vCPUs (AMD EPYC).", "Together these used 28 vCPU-minutes."]}}